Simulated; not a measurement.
{"formula": "KCaCrO4", "space_group": "P2_1/m", "property": "electric field gradients and quadrupole couplings", "method": {"name": "r²SCAN+U (U = 1 eV on Cr)", "program": "dft", "known_error": "In our tests on 74 crystals, none a known magnet or with a U, 83 quadrupole couplings lay typically 10% from the measured ones, but small ones can be far off, and in four salts with nearly degenerate d orbitals Fe's Mössbauer splittings were mostly 1.6 to 3 times too large."}, "notes": ["The gradients are for atoms at rest. Vzz is the tensor's principal value of largest size. A coupling is the size of eQVzz/h, for the isotope's tabulated quadrupole moment Q (Stone, IAEA, INDC(NDS)-0833, 2021). A site's number counts its element's sites in the structure's order.", "The gradients are those of the magnetic state, whose order, uneven filling of the orbitals or slight distortion can give a site a gradient or an asymmetry that the structure's symmetry forbids. Where it makes a site's atoms differ, the largest is given. An NQR line leaves out the hyperfine field of that order, which would split it.", "The remaining notes are on the crystal's structure and ground state.", "r²SCAN+U can choose the wrong magnetic order, or give one to a crystal that really has none."], "caution": "Some of these results are doubtful; see the notes after them.", "structure": {"cell": {"a": 5.736, "b": 5.703, "c": 7.191, "beta": 106.96}, "sites": [["K", "2e", 0.2026, 0.25, 0.4297], ["Ca", "2e", 0.2872, 0.25, 0.9533], ["Cr", "2e", 0.7418, 0.25, 0.8235], ["O", "2e", 0.9331, 0.25, 0.6836], ["O", "2e", 0.9302, 0.25, 0.0536], ["O", "4f", 0.4535, 0.5187, 0.2028]], "relaxed_in": "r²SCAN+U (U = 1 eV on Cr)", "starting_structure": "a calculated one from the Alexandria database"}, "values": {"sites": {"K": {"Vzz_1e21_V_per_m2": -1.36, "asymmetry": 0.17, "Vzz_axis": "at 44° to its shortest bond (to O)", "isotope": "39K", "quadrupole_coupling_size_MHz": 1.99, "highest_NQR_line_MHz": 0.999}, "Ca": {"Vzz_1e21_V_per_m2": 1.95, "asymmetry": 0.58, "isotope": "43Ca", "quadrupole_coupling_size_MHz": 1.93, "highest_NQR_line_MHz": 0.399}, "Cr": {"Vzz_1e21_V_per_m2": 7.14, "asymmetry": 0.19, "isotope": "53Cr", "quadrupole_coupling_size_MHz": 25.9, "highest_NQR_line_MHz": 13.0}, "O1": {"Vzz_1e21_V_per_m2": -4.01, "asymmetry": 0.63, "isotope": "17O", "quadrupole_coupling_size_MHz": 2.48, "highest_NQR_line_MHz": 0.698}, "O2": {"Vzz_1e21_V_per_m2": -4.82, "asymmetry": 0.65, "isotope": "17O", "quadrupole_coupling_size_MHz": 2.98, "highest_NQR_line_MHz": 0.835}, "O3": {"Vzz_1e21_V_per_m2": -3.92, "asymmetry": 0.9, "isotope": "17O", "quadrupole_coupling_size_MHz": 2.43, "highest_NQR_line_MHz": 0.653}}}, "ground_state": {"method": "r²SCAN+U", "program": "dft", "energy_above_hull_meV_per_atom": 81, "magnetic_order": "ferromagnetic", "kind_of_order_is_decided_in_this_method": false}, "notes_on_the_results": {"notes": ["Where the asymmetry is near 1, Vzz's sign and axis say little.", "The remaining notes are on the crystal's structure and ground state.", "The magnetic order is undecided, since the lowest states are too close to rank with confidence.", "The gap depends on the order: in r²SCAN+U and on the same k-points, another state, with opposed spins and no net moment, has a gap that is 0.19 eV wider.", "The electrons with a U may settle in several states, and this is the lowest that a search found in this cell.", "In our tests on oxides of tetravalent or pentavalent Cr, so narrow a gap in r²SCAN with a U was typically a quarter of HSE06's. So it may be several times too narrow, though the only one that we could set against measurement was too wide."]}, "run_times": {"this_property": ["r²SCAN+U single point with electric field gradients (14 atoms, 200 k-points, spin-polarised): 34 s on 16 vCPUs (Intel Xeon)."]}}